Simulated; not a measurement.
{"formula": "Ag4Al", "space_group": "I4/m", "property": "electric field gradients and quadrupole couplings", "method": {"name": "r²SCAN", "program": "dft", "known_error": "In our tests on 74 crystals, 83 quadrupole couplings of various elements lay typically 10% from the measured ones, and within 25% four times in five, though small ones can be far off."}, "notes": ["The gradients are for atoms at rest. Vzz is the tensor's principal value of largest size. A coupling is the size of eQVzz/h, for the isotope's tabulated quadrupole moment Q (Stone, IAEA, INDC(NDS)-0833, 2021)."], "caution": "Some of these results are doubtful; see the notes after them.", "values": {"sites": {"Ag": {"Vzz_1e21_V_per_m2": 1.5, "asymmetry": 0.37}, "Al": {"Vzz_1e21_V_per_m2": 0.33, "asymmetry": 0.0, "Vzz_axis": "along c", "isotope": "27Al", "quadrupole_coupling_size_MHz": 1.17, "highest_NQR_line_MHz": 0.35}}}, "structure": {"cell": {"a": 6.389, "c": 4.11}, "sites": [["Ag", "8h", 0.2016, 0.3944, 0], ["Al", "2a", 0, 0, 0]], "relaxed_in": "r²SCAN", "starting_structure": "a calculated one from the Alexandria database"}, "ground_state": {"method": "r²SCAN", "program": "dft", "energy_above_hull_meV_per_atom": 36, "magnetic_order": "none"}, "notes_on_the_results": {"notes": ["By Löwdin's projections, Al's p orbital along the axis of Vzz holds 0.88 electrons, and the two across it 0.94 each on average. These counts move charge from anions to cations, so they compare only between sites with like neighbours, and to about 0.03 electron. In our tests an imbalance of under 0.2 electron followed the gradient poorly.", "At Ag, a coarser mesh of k-points may change the gradient by up to a quarter, or by 0.04 × 10²¹ V/m² where it is small.", "The remaining notes are on the crystal's structure and ground state.", "The crystal lies 36 meV per atom above another structure of this formula, one built by analogy with a form of Au₄Al, in space group P2_13."]}, "run_times": {"this_property": ["r²SCAN single point with electric field gradients (5 atoms, 4,860 k-points): 7 s on 16 vCPUs (AMD EPYC).", "r²SCAN single point with electric field gradients (5 atoms, 2,592 k-points): 36 s on 4 vCPUs (Intel Xeon).", "r²SCAN single point (5 atoms, 1,215 k-points): 28 s on 4 vCPUs (Intel Xeon).", "Together these used 6.1 vCPU-minutes."]}}